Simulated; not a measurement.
{"material": "WGe₂ on H-terminated diamond(111)", "family": "contacts to diamond", "design": {"semiconductor": "diamond", "face": "(111)", "contact": "WGe2", "termination": "H"}, "name": "WGe₂ on H-terminated diamond(111)", "semiconductor": "diamond", "semiconductor_face": "(111)", "contact": "WGe2", "contact_structure": "MoSi₂ type", "contact_space_group": "I4/mmm", "spin": "none, so any magnetic order is left out", "terminating_element": "H", "segregated_element": null, "method": "Periodic cells of alternating semiconductor and contact, each with two interfaces and its own orientation of the contact, which takes the strain. The learned potential PET-MAD chose each cell's endings and arrangement. Our DFT code then relaxed all but the semiconductor's middle in r²SCAN (PAW, 480 eV). A barrier joins r²SCAN's Fermi level to the bulk's HSE06 band edges through the electrostatic potential in that middle, with spin–orbit coupling in the valence edge. It and the interface energy are means of the cell's two interfaces. The interface energy is against the bulk semiconductor and the strained contact, whose strain energy is the learned potential's, at the chemical potentials given, which are in the middle of any range that is left free, and against the pure element for any added atoms. That with no reservoir has each cell at the potentials that favour it least, of those that the two crystals allow. A relaxation has settled once its forces are under 0.12 eV/Å and the next step promises under 0.03 eV, or once they are under 0.35 eV/Å and two steps have gained under 0.03 eV.", "check_against_measurements": {"summary": "This method failed its comparison with measurements on such contacts. Against published hole barriers of 38 contacts on bare or terminated diamond, it was 0.62 eV off (root mean square), and 0.31 eV too high on average. The difference between two contacts or terminations was 0.66 eV off, which ties with the 0.67 eV of predicting none. Compounds and interface energies are unchecked. That comparison came before terminated faces were made to keep their order, and a rerun of most of those cases was no better. The calculated gap is 5.30 eV, against a measured 5.47 (as quoted by Baumann and Nemanich, Journal of Applied Physics 83, 2072, 1998). So these values are this method's, and aren't known to be a real contact's.", "properties": {}}, "notes": ["every interface is clean and at 0 K; the search lets the outer 3 to 4 Å of each crystal mix, which for a reactive metal can take up most or all of the contact, as that may be only 11 Å thick", "the search is short and can miss the lowest arrangement, and the barriers have no image lowering or band bending", "the k-mesh is shifted to leave out the zone's centre, so states at a band's very edge aren't sampled; a negative barrier means that the Fermi level lies in the band, and its size is rough", "VASP supplied the band edges' small steps from the k-mesh to the true extrema, and the spin–orbit shift", "each face has one terminating atom for each of its outer atoms, and the search favoured arrangements that keep that layer on it under the contact"], "caution": "Some of these results are doubtful; see the notes after them.", "electron_barrier_eV": 4.82, "hole_barrier_eV": 0.48, "hse06_band_gap_eV": 5.3, "interface_energy_J_per_m2": 0.31, "interface_energy_with_no_reservoir_J_per_m2": 0.31, "values_are": "means over the cells", "cells_without_a_result": 0, "barrier_standard_error_eV": 0.1, "barrier_standard_error_is": "from the 0.14 eV by which such a contact's cells usually scatter", "chemical_potentials_against_the_elements_eV": {"C": 0.0, "W": 0.13, "Ge": 0.13}, "cells": [{"contact_face": "(101)", "contact_strains_percent": [1.0, -1.2], "area_angstrom2": 43.9, "formula": "C160H16Ge30W12", "electron_barrier_eV": 4.82, "hole_barrier_eV": 0.47, "interface_energy_J_per_m2": 0.27, "rough_electron_barriers_at_the_semiconductors_upper_and_lower_faces_from_the_field_in_its_middle_eV": [4.75, 4.9], "k_mesh": [4, 4, 1], "largest_force_eV_per_angstrom": 0.217, "relaxation_settled": true, "thickest_mixed_layer_angstrom": 0.0, "contact_atoms": 42, "contact_atoms_over_3.6_angstrom_from_the_semiconductors": 42, "structure_from_the_learned_potential": {"lattice_angstrom": [[-1.259, 6.541, 0.0], [-6.294, -2.18, 0.0], [-2.575, 2.144, 40.437]], "species": ["Ge", "Ge", "Ge", "W", "W", "W", "Ge", "Ge", "Ge", "Ge", "Ge", "Ge", "H", "H", "H", "H", "H", "H", "H", "H", "C", "C", "C", "C", "C", "C", "C", "C", "C", "C", "C", "C", "C", "C", "C", "C", "C", "C", "C", "C", "C", "C", "C", "C", "C", "C", "C", "C", "C", "C", "C", "C", "C", "C", "C", "C", "C", "C", "C", "C", "C", "C", "C", "C", "C", "C", "C", "C", "C", "C", "C", "C", "C", "C", "C", "C", "C", "C", "C", "C", "C", "C", "C", "C", "C", "C", "C", "C", "C", "C", "C", "C", "C", "C", "C", "C", "C", "C", "C", "C", "C", "C", "C", "C", "C", "C", "C", "C", "C", "C", "C", "C", "C", "C", "C", "C", "C", "C", "C", "C", "C", "C", "C", "C", "C", "C", "C", "C", "C", "C", "C", "C", "C", "C", "C", "C", "C", "C", "C", "C", "C", "C", "C", "C", "C", "C", "C", "C", "C", "C", "C", "C", "C", "C", "C", "C", "C", "C", "C", "C", "C", "C", "C", "C", "C", "C", "C", "C", "C", "C", "C", "C", "C", "C", "C", "C", "C", "C", "C", "C", "H", "H", "H", "H", "H", "H", "H", "H", "Ge", "Ge", "Ge", "Ge", "Ge", "Ge", "W", "W", "W", "Ge", "Ge", "Ge", "Ge", "Ge", "Ge", "W", "W", "W", "Ge", "Ge", "Ge", "Ge", "Ge", "Ge", "W", "W", "W", "Ge", "Ge", "Ge"], "cartesian_positions_angstrom": [[-5.913, -0.932, -15.719], [-4.222, 1.944, -15.715], [-2.524, 4.881, -15.712], [-3.46, -0.446, -15.018], [-6.369, 3.237, -15.018], [-1.781, 2.489, -14.899], [-4.124, 3.846, -13.836], [-0.054, 0.084, -13.124], [-5.11, 0.009, -13.105], [-0.498, 3.915, -13.013], [-2.388, 0.679, -12.998], [-2.608, 2.981, -12.102], [-5.035, -1.453, -9.557], [-6.294, 0.731, -9.558], [-3.771, 5.093, -9.56], [-1.253, 5.086, -9.564], [-1.253, 0.728, -9.554], [-5.038, 2.906, -9.557], [-3.773, 0.732, -9.556], [-2.519, 2.913, -9.546], [-5.035, -1.451, -8.457], [-6.292, 0.729, -8.458], [-1.259, 5.089, -8.464], [-3.773, 5.09, -8.459], [-5.037, 2.909, -8.457], [-3.776, 0.731, -8.456], [-1.254, 0.728, -8.453], [-2.519, 2.911, -8.446], [-5.035, 1.457, -7.973], [-6.296, 3.636, -7.974], [-2.515, 5.814, -7.971], [-3.773, -0.725, -7.972], [-6.292, -0.723, -7.968], [-3.78, 3.636, -7.968], [-1.257, 3.636, -7.968], [-2.513, 1.455, -7.97], [-6.292, 3.637, -6.426], [-5.036, 1.459, -6.425], [-6.292, -0.728, -6.422], [-3.779, -0.722, -6.424], [-1.261, 3.636, -6.422], [-2.516, 5.817, -6.423], [-3.778, 3.634, -6.421], [-2.514, 1.454, -6.426], [-6.297, 2.183, -5.91], [-5.034, 4.365, -5.912], [-3.774, 2.18, -5.909], [-5.036, 0.005, -5.91], [-1.256, 2.182, -5.908], [-6.292, -2.181, -5.908], [-2.518, 0.002, -5.907], [-2.518, 4.364, -5.908], [-2.518, 0.001, -4.365], [-6.295, 2.182, -4.368], [-3.778, 2.182, -4.368], [-1.258, 2.182, -4.367], [-5.036, 0.002, -4.37], [-6.293, -2.178, -4.367], [-5.034, 4.36, -4.372], [-2.519, 4.361, -4.367], [-5.033, -1.452, -3.856], [-6.293, 0.728, -3.855], [-3.777, 5.088, -3.853], [-3.778, 0.728, -3.856], [-5.036, 2.907, -3.855], [-1.259, 5.09, -3.855], [-1.258, 0.728, -3.854], [-2.519, 2.907, -3.854], [-5.036, -1.454, -2.313], [-6.294, 0.727, -2.313], [-3.777, 5.088, -2.313], [-3.777, 0.727, -2.313], [-5.036, 2.907, -2.313], [-1.259, 5.088, -2.313], [-1.259, 0.727, -2.313], [-2.518, 2.907, -2.313], [-3.777, -0.727, -1.799], [-5.036, 1.454, -1.799], [-2.518, 5.814, -1.799], [-2.518, 1.454, -1.799], [-3.777, 3.634, -1.799], [-6.294, 3.634, -1.799], [-6.294, -0.727, -1.799], [-1.259, 3.634, -1.799], [-3.777, -0.727, -0.257], [-5.036, 1.454, -0.257], [-2.518, 5.814, -0.257], [-2.518, 1.454, -0.257], [-3.777, 3.634, -0.257], [-6.294, 3.634, -0.257], [-6.294, -0.727, -0.257], [-1.259, 3.634, -0.257], [-2.518, 0.0, 0.257], [-3.777, 2.18, 0.257], [-6.294, -2.18, 0.257], [-1.259, 2.18, 0.257], [-2.518, 4.361, 0.257], [-5.036, 4.361, 0.257], [-5.036, 0.0, 0.257], [-6.294, 2.18, 0.257], [-2.518, 0.0, 1.799], [-3.777, 2.18, 1.799], [-6.294, -2.18, 1.799], [-1.259, 2.18, 1.799], [-2.518, 4.361, 1.799], [-5.036, 4.361, 1.799], [-5.036, 0.0, 1.799], [-6.294, 2.18, 1.799], [-1.259, 0.727, 2.313], [-2.518, 2.907, 2.313], [-5.036, -1.454, 2.313], [-6.294, 0.727, 2.313], [-1.259, 5.088, 2.313], [-3.777, 5.088, 2.313], [-3.777, 0.727, 2.313], [-5.036, 2.907, 2.313], [-1.26, 0.728, 3.854], [-2.519, 2.908, 3.855], [-5.038, -1.453, 3.856], [-6.298, 0.727, 3.853], [-1.261, 5.09, 3.857], [-3.779, 5.09, 3.856], [-3.78, 0.727, 3.853], [-5.037, 2.908, 3.854], [-3.78, -0.725, 4.366], [-2.521, 1.453, 4.362], [-3.778, 3.634, 4.364], [-5.039, 1.454, 4.36], [-6.295, 3.634, 4.366], [-6.296, -0.724, 4.365], [-1.26, 3.635, 4.363], [-2.52, 5.817, 4.365], [-2.519, 1.454, 5.903], [-3.775, 3.635, 5.905], [-3.775, -0.729, 5.905], [-6.293, 3.637, 5.904], [-6.293, -0.726, 5.904], [-1.261, 3.635, 5.903], [-5.036, 1.453, 5.9], [-2.518, 5.819, 5.904], [-5.034, 4.36, 6.418], [-2.519, 0.001, 6.416], [-2.517, 4.366, 6.413], [-7.553, 4.362, 6.413], [-3.779, 2.18, 6.416], [-6.295, 2.182, 6.412], [-1.258, 2.18, 6.414], [-5.034, 0.0, 6.416], [-6.3, 2.181, 7.956], [-1.258, 2.18, 7.958], [-1.264, 6.543, 7.956], [-5.036, 4.358, 7.958], [-2.522, 4.36, 7.955], [-2.528, 0.001, 7.958], [-3.78, 2.182, 7.959], [-5.04, -0.006, 7.959], [-5.04, 2.906, 8.471], [-1.265, 5.09, 8.473], [-3.779, 5.09, 8.471], [-2.518, 2.906, 8.471], [-1.267, 0.723, 8.47], [-6.294, 0.728, 8.471], [-5.036, -1.459, 8.472], [-3.786, 0.728, 8.469], [-5.033, 2.907, 10.013], [-6.295, 0.723, 10.014], [-2.519, 2.905, 10.014], [-3.776, 0.724, 10.012], [-1.259, 0.724, 10.016], [-1.256, 5.086, 10.019], [-3.779, 5.086, 10.016], [-5.038, -1.457, 10.017], [-5.034, 1.452, 10.491], [-3.776, 3.632, 10.5], [-6.295, -0.73, 10.502], [-3.781, -0.729, 10.506], [-6.291, 3.631, 10.505], [-1.26, 3.631, 10.505], [-2.519, 1.452, 10.499], [-2.518, 5.811, 10.502], [-5.038, 1.453, 11.593], [-3.773, 3.638, 11.602], [-6.298, -0.734, 11.603], [-3.783, -0.729, 11.608], [-6.285, 3.63, 11.607], [-1.255, 3.628, 11.607], [-2.515, 5.814, 11.604], [-2.52, 1.454, 11.602], [-5.148, 1.225, 14.182], [-3.48, 4.12, 14.181], [-0.538, 0.509, 14.186], [-7.033, 2.308, 15.318], [-4.088, -1.314, 15.323], [-2.422, 1.583, 15.324], [-2.854, 5.712, 16.424], [-4.534, 2.805, 16.423], [-6.209, -0.102, 16.427], [-6.713, 4.063, 17.365], [-2.098, 3.337, 17.365], [-3.776, 0.43, 17.371], [-1.3, 0.936, 18.414], [-5.917, 1.666, 18.415], [-4.238, 4.572, 18.415], [-3.491, 2.204, 19.442], [-1.814, 5.108, 19.441], [-5.168, -0.706, 19.451], [-5.676, 3.466, 20.491], [-2.74, -0.172, 20.491], [-1.064, 2.738, 20.482], [-0.242, 0.314, 21.488], [-4.848, 1.059, 21.488], [-3.176, 3.958, 21.499], [-2.429, 1.59, 22.477], [-7.046, 2.315, 22.478], [-4.104, -1.321, 22.509], [-4.617, 2.865, 23.565], [-2.952, 5.75, 23.566], [-6.29, -0.059, 23.485]]}, "structure_relaxed_in_r2scan": {"lattice_angstrom": [[-1.259, 6.541, 0.0], [-6.294, -2.18, 0.0], [-2.626, 2.169, 40.848]], "species": ["Ge", "Ge", "Ge", "W", "W", "W", "Ge", "Ge", "Ge", "Ge", "Ge", "Ge", "H", "H", "H", "H", "H", "H", "H", "H", "C", "C", "C", "C", "C", "C", "C", "C", "C", "C", "C", "C", "C", "C", "C", "C", "C", "C", "C", "C", "C", "C", "C", "C", "C", "C", "C", "C", "C", "C", "C", "C", "C", "C", "C", "C", "C", "C", "C", "C", "C", "C", "C", "C", "C", "C", "C", "C", "C", "C", "C", "C", "C", "C", "C", "C", "C", "C", "C", "C", "C", "C", "C", "C", "C", "C", "C", "C", "C", "C", "C", "C", "C", "C", "C", "C", "C", "C", "C", "C", "C", "C", "C", "C", "C", "C", "C", "C", "C", "C", "C", "C", "C", "C", "C", "C", "C", "C", "C", "C", "C", "C", "C", "C", "C", "C", "C", "C", "C", "C", "C", "C", "C", "C", "C", "C", "C", "C", "C", "C", "C", "C", "C", "C", "C", "C", "C", "C", "C", "C", "C", "C", "C", "C", "C", "C", "C", "C", "C", "C", "C", "C", "C", "C", "C", "C", "C", "C", "C", "C", "C", "C", "C", "C", "C", "C", "C", "C", "C", "C", "H", "H", "H", "H", "H", "H", "H", "H", "Ge", "Ge", "Ge", "Ge", "Ge", "Ge", "W", "W", "W", "Ge", "Ge", "Ge", "Ge", "Ge", "Ge", "W", "W", "W", "Ge", "Ge", "Ge", "Ge", "Ge", "Ge", "W", "W", "W", "Ge", "Ge", "Ge"], "cartesian_positions_angstrom": [[-5.853, -0.975, -15.946], [-4.156, 1.938, -15.894], [-2.486, 4.849, -15.888], [-3.435, -0.456, -15.161], [-6.343, 3.224, -15.182], [-1.74, 2.503, -15.083], [-4.122, 3.833, -13.996], [-0.088, 0.083, -13.347], [-5.299, 0.07, -13.486], [-0.6, 3.949, -13.123], [-2.365, 0.726, -13.202], [-2.676, 2.967, -12.245], [-5.043, -1.452, -9.561], [-6.3, 0.732, -9.557], [-3.776, 5.085, -9.558], [-1.26, 5.088, -9.561], [-1.264, 0.73, -9.561], [-5.036, 2.908, -9.556], [-3.775, 0.728, -9.557], [-2.516, 2.909, -9.55], [-5.042, -1.452, -8.458], [-6.296, 0.73, -8.455], [-1.261, 5.092, -8.459], [-3.778, 5.087, -8.455], [-5.037, 2.906, -8.454], [-3.777, 0.724, -8.455], [-1.262, 0.73, -8.459], [-2.516, 2.909, -8.45], [-5.035, 1.453, -7.968], [-6.296, 3.637, -7.973], [-2.52, 5.817, -7.968], [-3.781, -0.73, -7.97], [-6.298, -0.724, -7.968], [-3.777, 3.633, -7.966], [-1.259, 3.64, -7.967], [-2.521, 1.455, -7.968], [-6.296, 3.635, -6.425], [-5.039, 1.453, -6.42], [-6.297, -0.724, -6.419], [-3.778, -0.73, -6.421], [-1.259, 3.638, -6.421], [-2.521, 5.818, -6.419], [-3.778, 3.634, -6.419], [-2.519, 1.454, -6.421], [-6.295, 2.184, -5.908], [-5.038, 4.359, -5.908], [-3.78, 2.179, -5.91], [-5.036, -0.001, -5.909], [-1.262, 2.184, -5.91], [-6.295, -2.179, -5.911], [-2.523, 0.001, -5.909], [-2.519, 4.364, -5.91], [-2.514, 0.0, -4.367], [-6.292, 2.177, -4.366], [-3.778, 2.181, -4.368], [-1.263, 2.183, -4.369], [-5.033, 0.001, -4.367], [-6.297, -2.182, -4.369], [-5.036, 4.363, -4.366], [-2.516, 4.364, -4.369], [-5.039, -1.453, -3.855], [-6.295, 0.723, -3.854], [-3.776, 5.088, -3.854], [-3.774, 0.728, -3.855], [-5.036, 2.909, -3.854], [-1.257, 5.087, -3.855], [-1.257, 0.731, -3.854], [-2.521, 2.911, -3.855], [-5.036, -1.454, -2.313], [-6.294, 0.727, -2.313], [-3.777, 5.088, -2.313], [-3.777, 0.727, -2.313], [-5.036, 2.907, -2.313], [-1.259, 5.088, -2.313], [-1.259, 0.727, -2.313], [-2.518, 2.907, -2.313], [-3.777, -0.727, -1.799], [-5.036, 1.454, -1.799], [-2.518, 5.814, -1.799], [-2.518, 1.454, -1.799], [-3.777, 3.634, -1.799], [-6.294, 3.634, -1.799], [-6.294, -0.727, -1.799], [-1.259, 3.634, -1.799], [-3.777, -0.727, -0.257], [-5.036, 1.454, -0.257], [-2.518, 5.814, -0.257], [-2.518, 1.454, -0.257], [-3.777, 3.634, -0.257], [-6.294, 3.634, -0.257], [-6.294, -0.727, -0.257], [-1.259, 3.634, -0.257], [-2.518, 0.0, 0.257], [-3.777, 2.18, 0.257], [-6.294, -2.18, 0.257], [-1.259, 2.18, 0.257], [-2.518, 4.361, 0.257], [-5.036, 4.361, 0.257], [-5.036, 0.0, 0.257], [-6.294, 2.18, 0.257], [-2.518, 0.0, 1.799], [-3.777, 2.18, 1.799], [-6.294, -2.18, 1.799], [-1.259, 2.18, 1.799], [-2.518, 4.361, 1.799], [-5.036, 4.361, 1.799], [-5.036, 0.0, 1.799], [-6.294, 2.18, 1.799], [-1.259, 0.727, 2.313], [-2.518, 2.907, 2.313], [-5.036, -1.454, 2.313], [-6.294, 0.727, 2.313], [-1.259, 5.088, 2.313], [-3.777, 5.088, 2.313], [-3.777, 0.727, 2.313], [-5.036, 2.907, 2.313], [-1.257, 0.724, 3.855], [-2.515, 2.904, 3.855], [-5.034, -1.455, 3.855], [-6.292, 0.725, 3.855], [-1.257, 5.085, 3.856], [-3.773, 5.084, 3.856], [-3.775, 0.723, 3.855], [-5.035, 2.905, 3.855], [-3.775, -0.73, 4.367], [-2.518, 1.451, 4.368], [-3.776, 3.631, 4.368], [-5.034, 1.452, 4.369], [-6.294, 3.634, 4.369], [-6.295, -0.728, 4.368], [-1.258, 3.632, 4.369], [-2.517, 5.813, 4.369], [-2.514, 1.449, 5.908], [-3.768, 3.631, 5.909], [-3.769, -0.731, 5.908], [-6.289, 3.63, 5.91], [-6.288, -0.731, 5.908], [-1.252, 3.629, 5.909], [-5.028, 1.448, 5.909], [-2.511, 5.81, 5.909], [-5.03, 4.357, 6.421], [-2.512, -0.004, 6.422], [-2.511, 4.357, 6.424], [-7.549, 4.358, 6.423], [-3.772, 2.178, 6.423], [-6.289, 2.176, 6.421], [-1.255, 2.176, 6.419], [-5.03, -0.005, 6.422], [-6.286, 2.18, 7.964], [-1.25, 2.181, 7.962], [-1.25, 6.544, 7.966], [-5.026, 4.362, 7.962], [-2.509, 4.359, 7.967], [-2.508, -0.001, 7.964], [-3.772, 2.181, 7.965], [-5.026, 0.0, 7.964], [-5.031, 2.91, 8.476], [-1.251, 5.09, 8.475], [-3.769, 5.088, 8.477], [-2.511, 2.904, 8.476], [-1.252, 0.729, 8.478], [-6.286, 0.727, 8.475], [-5.026, -1.452, 8.477], [-3.768, 0.727, 8.475], [-5.027, 2.908, 10.022], [-6.286, 0.73, 10.021], [-2.506, 2.912, 10.023], [-3.766, 0.728, 10.021], [-1.248, 0.727, 10.024], [-1.249, 5.089, 10.022], [-3.765, 5.09, 10.024], [-5.029, -1.451, 10.024], [-5.026, 1.455, 10.507], [-3.768, 3.636, 10.51], [-6.286, -0.723, 10.508], [-3.769, -0.726, 10.512], [-6.286, 3.636, 10.511], [-1.248, 3.638, 10.513], [-2.507, 1.457, 10.51], [-2.506, 5.816, 10.512], [-5.026, 1.455, 11.607], [-3.772, 3.637, 11.61], [-6.284, -0.724, 11.608], [-3.767, -0.728, 11.614], [-6.283, 3.635, 11.613], [-1.246, 3.634, 11.615], [-2.505, 5.818, 11.613], [-2.506, 1.457, 11.612], [-5.302, 0.91, 14.372], [-3.267, 4.344, 14.382], [-0.703, 0.63, 14.532], [-6.93, 2.275, 15.618], [-3.988, -1.401, 15.649], [-2.69, 1.713, 15.363], [-2.802, 5.698, 16.727], [-4.543, 2.81, 16.715], [-6.16, -0.147, 16.742], [-6.716, 4.062, 17.667], [-2.09, 3.319, 17.594], [-3.754, 0.436, 17.604], [-1.31, 0.945, 18.666], [-5.91, 1.655, 18.685], [-4.224, 4.572, 18.685], [-3.49, 2.203, 19.722], [-1.808, 5.105, 19.724], [-5.154, -0.707, 19.734], [-5.678, 3.469, 20.752], [-2.744, -0.166, 20.747], [-1.065, 2.74, 20.74], [-0.243, 0.325, 21.747], [-4.854, 1.058, 21.758], [-3.175, 3.96, 21.761], [-2.442, 1.601, 22.746], [-7.064, 2.326, 22.752], [-4.113, -1.31, 22.779], [-4.631, 2.869, 23.852], [-2.951, 5.763, 23.837], [-6.286, -0.057, 23.769]]}}, {"contact_face": "(101)", "contact_strains_percent": [1.0, -1.2], "area_angstrom2": 43.9, "formula": "C160H16Ge30W12", "electron_barrier_eV": 4.82, "hole_barrier_eV": 0.48, "interface_energy_J_per_m2": 0.35, "rough_electron_barriers_at_the_semiconductors_upper_and_lower_faces_from_the_field_in_its_middle_eV": [4.9, 4.73], "k_mesh": [4, 4, 1], "largest_force_eV_per_angstrom": 0.193, "relaxation_settled": true, "thickest_mixed_layer_angstrom": 0.0, "contact_atoms": 42, "contact_atoms_over_3.6_angstrom_from_the_semiconductors": 42, "structure_from_the_learned_potential": {"lattice_angstrom": [[-1.259, 6.541, 0.0], [-6.294, -2.18, 0.0], [2.501, 0.496, 39.886]], "species": ["Ge", "Ge", "Ge", "W", "W", "W", "Ge", "Ge", "Ge", "Ge", "Ge", "Ge", "H", "H", "H", "H", "H", "H", "H", "H", "C", "C", "C", "C", "C", "C", "C", "C", "C", "C", "C", "C", "C", "C", "C", "C", "C", "C", "C", "C", "C", "C", "C", "C", "C", "C", "C", "C", "C", "C", "C", "C", "C", "C", "C", "C", "C", "C", "C", "C", "C", "C", "C", "C", "C", "C", "C", "C", "C", "C", "C", "C", "C", "C", "C", "C", "C", "C", "C", "C", "C", "C", "C", "C", "C", "C", "C", "C", "C", "C", "C", "C", "C", "C", "C", "C", "C", "C", "C", "C", "C", "C", "C", "C", "C", "C", "C", "C", "C", "C", "C", "C", "C", "C", "C", "C", "C", "C", "C", "C", "C", "C", "C", "C", "C", "C", "C", "C", "C", "C", "C", "C", "C", "C", "C", "C", "C", "C", "C", "C", "C", "C", "C", "C", "C", "C", "C", "C", "C", "C", "C", "C", "C", "C", "C", "C", "C", "C", "C", "C", "C", "C", "C", "C", "C", "C", "C", "C", "C", "C", "C", "C", "C", "C", "C", "C", "C", "C", "C", "C", "H", "H", "H", "H", "H", "H", "H", "H", "Ge", "Ge", "Ge", "Ge", "Ge", "Ge", "W", "W", "W", "Ge", "Ge", "Ge", "Ge", "Ge", "Ge", "W", "W", "W", "Ge", "Ge", "Ge", "Ge", "Ge", "Ge", "W", "W", "W", "Ge", "Ge", "Ge"], "cartesian_positions_angstrom": [[-4.788, 1.566, -17.356], [-0.172, 0.838, -17.351], [-3.108, 4.472, -17.348], [-2.608, 0.306, -16.412], [-0.93, 3.214, -16.412], [-5.546, 3.938, -16.412], [-5.106, -0.18, -15.31], [-3.434, 2.713, -15.305], [-1.747, 5.631, -15.303], [-4.508, 5.263, -14.167], [-1.556, 1.644, -14.168], [-6.178, 2.349, -14.169], [-2.512, 4.356, -11.614], [-5.043, 0.003, -11.615], [-2.516, 0.0, -11.61], [-5.029, 4.366, -11.595], [-3.777, 2.189, -11.614], [-7.546, 4.36, -11.609], [-1.261, 2.181, -11.599], [-6.298, 2.18, -11.6], [-5.037, 0.0, -10.512], [-2.517, 4.358, -10.511], [-2.519, 0.004, -10.508], [-5.036, 4.358, -10.494], [-3.777, 2.182, -10.511], [-7.551, 4.36, -10.507], [-1.261, 2.179, -10.497], [-6.296, 2.178, -10.498], [-3.779, 0.728, -10.022], [-1.258, 0.724, -10.017], [-5.035, 2.903, -10.014], [-5.036, -1.452, -10.02], [-3.774, 5.089, -10.024], [-1.261, 5.087, -10.019], [-2.52, 2.907, -10.018], [-6.295, 0.724, -10.016], [-5.039, 2.907, -8.472], [-1.259, 0.724, -8.472], [-3.778, 0.721, -8.477], [-5.037, -1.455, -8.476], [-1.261, 5.081, -8.475], [-3.78, 5.083, -8.48], [-2.521, 2.906, -8.473], [-6.296, 0.724, -8.474], [-3.777, -0.732, -7.96], [-2.52, 1.45, -7.962], [-2.52, 5.808, -7.966], [-3.78, 3.632, -7.958], [-5.036, 1.451, -7.963], [-6.3, 3.632, -7.959], [-1.261, 3.629, -7.956], [-6.295, -0.729, -7.959], [-2.518, 5.814, -6.424], [-3.776, -0.729, -6.418], [-2.519, 1.452, -6.42], [-6.297, 3.636, -6.417], [-3.775, 3.633, -6.417], [-5.035, 1.452, -6.422], [-1.258, 3.631, -6.415], [-6.295, -0.727, -6.418], [-0.004, 0.001, -5.903], [-6.293, 2.18, -5.909], [-5.036, 4.358, -5.907], [-2.517, -0.001, -5.907], [-2.516, 4.361, -5.907], [-1.261, 2.177, -5.906], [-3.778, 2.179, -5.905], [-5.034, -0.001, -5.907], [-6.29, -2.18, -4.363], [-5.032, 4.363, -4.367], [-2.516, 4.361, -4.367], [-6.293, 2.182, -4.37], [-2.516, 0.002, -4.367], [-1.254, 2.182, -4.367], [-5.032, 0.001, -4.368], [-3.775, 2.183, -4.366], [-5.031, -1.452, -3.853], [-6.29, 0.729, -3.854], [-3.773, 5.089, -3.853], [-3.774, 0.729, -3.854], [-5.035, 2.909, -3.854], [-1.258, 5.086, -3.853], [-1.256, 0.728, -3.854], [-2.514, 2.907, -3.854], [-5.036, -1.454, -2.313], [-6.294, 0.727, -2.313], [-3.777, 5.088, -2.313], [-3.777, 0.727, -2.313], [-5.036, 2.907, -2.313], [-1.259, 5.088, -2.313], [-1.259, 0.727, -2.313], [-2.518, 2.907, -2.313], [-3.777, -0.727, -1.799], [-5.036, 1.454, -1.799], [-2.518, 5.814, -1.799], [-2.518, 1.454, -1.799], [-3.777, 3.634, -1.799], [-6.294, 3.634, -1.799], [-6.294, -0.727, -1.799], [-1.259, 3.634, -1.799], [-3.777, -0.727, -0.257], [-5.036, 1.454, -0.257], [-2.518, 5.814, -0.257], [-2.518, 1.454, -0.257], [-3.777, 3.634, -0.257], [-6.294, 3.634, -0.257], [-6.294, -0.727, -0.257], [-1.259, 3.634, -0.257], [-2.518, 0.0, 0.257], [-3.777, 2.18, 0.257], [-6.294, -2.18, 0.257], [-1.259, 2.18, 0.257], [-2.518, 4.361, 0.257], [-5.036, 4.361, 0.257], [-5.036, 0.0, 0.257], [-6.294, 2.18, 0.257], [-2.518, 0.0, 1.799], [-3.777, 2.18, 1.799], [-6.294, -2.18, 1.799], [-1.259, 2.18, 1.799], [-2.518, 4.361, 1.799], [-5.036, 4.361, 1.799], [-5.036, 0.0, 1.799], [-6.294, 2.18, 1.799], [-1.259, 0.727, 2.313], [-2.518, 2.907, 2.313], [-5.036, -1.454, 2.313], [-6.294, 0.727, 2.313], [-1.259, 5.088, 2.313], [-3.777, 5.088, 2.313], [-3.777, 0.727, 2.313], [-5.036, 2.907, 2.313], [-1.261, 0.726, 3.855], [-2.519, 2.911, 3.854], [-5.033, -1.45, 3.852], [-6.291, 0.729, 3.854], [-1.256, 5.088, 3.853], [-3.774, 5.088, 3.853], [-3.776, 0.728, 3.854], [-5.035, 2.909, 3.853], [-5.033, 1.456, 4.367], [-6.293, 3.638, 4.367], [-2.515, 5.814, 4.363], [-3.777, 3.635, 4.367], [-2.518, 1.457, 4.365], [-3.774, -0.726, 4.368], [-6.294, -0.726, 4.362], [-1.257, 3.634, 4.365], [-6.297, 3.639, 5.908], [-2.521, 1.457, 5.906], [-5.036, 1.456, 5.908], [-3.776, -0.723, 5.908], [-6.296, -0.72, 5.904], [-3.78, 3.641, 5.908], [-1.255, 3.635, 5.906], [-2.519, 5.816, 5.903], [-5.037, 0.002, 6.423], [-1.261, 2.182, 6.422], [-7.557, 4.368, 6.42], [-6.293, 2.184, 6.424], [-2.517, 0.004, 6.421], [-2.514, 4.362, 6.418], [-5.04, 4.365, 6.426], [-3.778, 2.186, 6.423], [-2.516, 0.005, 7.964], [0.002, 0.0, 7.968], [-5.035, 4.363, 7.969], [-5.039, 0.004, 7.971], [-6.296, 2.182, 7.97], [-2.517, 4.365, 7.963], [-1.263, 2.18, 7.969], [-3.774, 2.181, 7.97], [-3.775, 5.092, 8.444], [-6.3, 0.728, 8.452], [-5.034, 2.907, 8.448], [-1.26, 5.09, 8.456], [-1.256, 0.726, 8.449], [-3.777, 0.726, 8.453], [-5.035, -1.45, 8.454], [-2.52, 2.913, 8.454], [-3.774, 5.093, 9.546], [-6.3, 0.732, 9.552], [-1.252, 0.727, 9.551], [-5.033, 2.9, 9.549], [-5.036, -1.454, 9.556], [-3.77, 0.721, 9.556], [-1.26, 5.097, 9.558], [-2.52, 2.913, 9.556], [-3.889, 4.932, 12.116], [-0.956, 1.283, 12.114], [-5.558, 2.022, 12.117], [-2.006, 3.838, 13.243], [-6.614, 4.575, 13.246], [-3.682, 0.926, 13.25], [-1.568, -0.29, 14.364], [-4.505, 3.346, 14.364], [-6.185, 0.438, 14.365], [-6.942, 2.814, 15.292], [-2.325, 2.087, 15.294], [-4.004, -0.821, 15.299], [-6.484, -1.33, 16.346], [-3.125, 4.484, 16.346], [-4.806, 1.578, 16.345], [-5.552, 3.947, 17.39], [-0.936, 3.22, 17.39], [-2.615, 0.313, 17.39], [-3.365, 2.685, 18.415], [-5.044, -0.222, 18.415], [-1.686, 5.592, 18.414], [-1.249, 1.462, 19.418], [-4.187, 5.096, 19.418], [-5.865, 2.189, 19.418], [-6.616, 4.559, 20.446], [-2.001, 3.832, 20.446], [-3.679, 0.925, 20.445], [-4.427, 3.295, 21.487], [-6.104, 0.388, 21.487], [-1.487, -0.34, 21.488]]}, "structure_relaxed_in_r2scan": {"lattice_angstrom": [[-1.259, 6.541, 0.0], [-6.294, -2.18, 0.0], [2.525, 0.509, 40.686]], "species": ["Ge", "Ge", "Ge", "W", "W", "W", "Ge", "Ge", "Ge", "Ge", "Ge", "Ge", "H", "H", "H", "H", "H", "H", "H", "H", "C", "C", "C", "C", "C", "C", "C", "C", "C", "C", "C", "C", "C", "C", "C", "C", "C", "C", "C", "C", "C", "C", "C", "C", "C", "C", "C", "C", "C", "C", "C", "C", "C", "C", "C", "C", "C", "C", "C", "C", "C", "C", "C", "C", "C", "C", "C", "C", "C", "C", "C", "C", "C", "C", "C", "C", "C", "C", "C", "C", "C", "C", "C", "C", "C", "C", "C", "C", "C", "C", "C", "C", "C", "C", "C", "C", "C", "C", "C", "C", "C", "C", "C", "C", "C", "C", "C", "C", "C", "C", "C", "C", "C", "C", "C", "C", "C", "C", "C", "C", "C", "C", "C", "C", "C", "C", "C", "C", "C", "C", "C", "C", "C", "C", "C", "C", "C", "C", "C", "C", "C", "C", "C", "C", "C", "C", "C", "C", "C", "C", "C", "C", "C", "C", "C", "C", "C", "C", "C", "C", "C", "C", "C", "C", "C", "C", "C", "C", "C", "C", "C", "C", "C", "C", "C", "C", "C", "C", "C", "C", "H", "H", "H", "H", "H", "H", "H", "H", "Ge", "Ge", "Ge", "Ge", "Ge", "Ge", "W", "W", "W", "Ge", "Ge", "Ge", "Ge", "Ge", "Ge", "W", "W", "W", "Ge", "Ge", "Ge", "Ge", "Ge", "Ge", "W", "W", "W", "Ge", "Ge", "Ge"], "cartesian_positions_angstrom": [[-4.794, 1.549, -17.766], [-0.165, 0.845, -17.77], [-3.121, 4.472, -17.83], [-2.577, 0.271, -16.919], [-0.945, 3.217, -16.889], [-5.506, 3.924, -16.911], [-5.364, -0.058, -15.54], [-3.34, 2.674, -15.793], [-1.667, 5.56, -15.804], [-4.655, 5.377, -14.683], [-1.693, 1.323, -14.539], [-5.98, 2.595, -14.548], [-2.522, 4.364, -11.613], [-5.04, 0.001, -11.613], [-2.522, 0.002, -11.612], [-5.038, 4.366, -11.62], [-3.779, 2.186, -11.615], [-7.557, 4.366, -11.612], [-1.265, 2.182, -11.612], [-6.296, 2.185, -11.606], [-5.039, 0.004, -10.512], [-2.522, 4.363, -10.511], [-2.521, 0.002, -10.511], [-5.04, 4.364, -10.519], [-3.78, 2.183, -10.514], [-7.557, 4.363, -10.51], [-1.263, 2.183, -10.512], [-6.298, 2.184, -10.505], [-3.78, 0.73, -10.025], [-1.262, 0.73, -10.026], [-5.038, 2.913, -10.026], [-5.039, -1.451, -10.028], [-3.782, 5.089, -10.025], [-1.264, 5.091, -10.023], [-2.522, 2.91, -10.026], [-6.3, 0.728, -10.024], [-5.039, 2.908, -8.478], [-1.26, 0.729, -8.478], [-3.778, 0.728, -8.477], [-5.039, -1.449, -8.48], [-1.259, 5.089, -8.476], [-3.776, 5.09, -8.477], [-2.521, 2.91, -8.478], [-6.294, 0.73, -8.477], [-3.779, -0.726, -7.966], [-2.52, 1.456, -7.966], [-2.518, 5.818, -7.964], [-3.781, 3.636, -7.966], [-5.036, 1.456, -7.963], [-6.295, 3.639, -7.965], [-1.261, 3.635, -7.965], [-6.298, -0.723, -7.965], [-2.52, 5.815, -6.421], [-3.778, -0.725, -6.423], [-2.521, 1.453, -6.424], [-6.298, 3.634, -6.423], [-3.779, 3.635, -6.424], [-5.038, 1.454, -6.421], [-1.262, 3.636, -6.422], [-6.298, -0.726, -6.422], [-0.003, 0.002, -5.91], [-6.298, 2.182, -5.908], [-5.04, 4.362, -5.912], [-2.521, 0.001, -5.909], [-2.521, 4.361, -5.908], [-1.264, 2.182, -5.911], [-3.78, 2.182, -5.91], [-5.039, 0.0, -5.909], [-6.294, -2.178, -4.368], [-5.036, 4.361, -4.37], [-2.518, 4.361, -4.366], [-6.295, 2.181, -4.366], [-2.519, 0.0, -4.367], [-1.259, 2.181, -4.369], [-5.036, 0.0, -4.367], [-3.777, 2.181, -4.368], [-5.035, -1.453, -3.854], [-6.296, 0.727, -3.854], [-3.778, 5.088, -3.854], [-3.778, 0.728, -3.853], [-5.037, 2.909, -3.854], [-1.26, 5.09, -3.854], [-1.261, 0.728, -3.855], [-2.518, 2.908, -3.854], [-5.036, -1.454, -2.313], [-6.294, 0.727, -2.313], [-3.777, 5.088, -2.313], [-3.777, 0.727, -2.313], [-5.036, 2.907, -2.313], [-1.259, 5.088, -2.313], [-1.259, 0.727, -2.313], [-2.518, 2.907, -2.313], [-3.777, -0.727, -1.799], [-5.036, 1.454, -1.799], [-2.518, 5.814, -1.799], [-2.518, 1.454, -1.799], [-3.777, 3.634, -1.799], [-6.294, 3.634, -1.799], [-6.294, -0.727, -1.799], [-1.259, 3.634, -1.799], [-3.777, -0.727, -0.257], [-5.036, 1.454, -0.257], [-2.518, 5.814, -0.257], [-2.518, 1.454, -0.257], [-3.777, 3.634, -0.257], [-6.294, 3.634, -0.257], [-6.294, -0.727, -0.257], [-1.259, 3.634, -0.257], [-2.518, 0.0, 0.257], [-3.777, 2.18, 0.257], [-6.294, -2.18, 0.257], [-1.259, 2.18, 0.257], [-2.518, 4.361, 0.257], [-5.036, 4.361, 0.257], [-5.036, 0.0, 0.257], [-6.294, 2.18, 0.257], [-2.518, 0.0, 1.799], [-3.777, 2.18, 1.799], [-6.294, -2.18, 1.799], [-1.259, 2.18, 1.799], [-2.518, 4.361, 1.799], [-5.036, 4.361, 1.799], [-5.036, 0.0, 1.799], [-6.294, 2.18, 1.799], [-1.259, 0.727, 2.313], [-2.518, 2.907, 2.313], [-5.036, -1.454, 2.313], [-6.294, 0.727, 2.313], [-1.259, 5.088, 2.313], [-3.777, 5.088, 2.313], [-3.777, 0.727, 2.313], [-5.036, 2.907, 2.313], [-1.257, 0.726, 3.855], [-2.516, 2.907, 3.856], [-5.034, -1.453, 3.852], [-6.293, 0.728, 3.854], [-1.258, 5.089, 3.854], [-3.776, 5.089, 3.853], [-3.774, 0.728, 3.854], [-5.032, 2.909, 3.855], [-5.034, 1.454, 4.366], [-6.294, 3.636, 4.366], [-2.518, 5.814, 4.368], [-3.774, 3.637, 4.367], [-2.517, 1.454, 4.367], [-3.777, -0.725, 4.368], [-6.293, -0.726, 4.368], [-1.259, 3.636, 4.366], [-6.29, 3.632, 5.908], [-2.511, 1.452, 5.908], [-5.033, 1.455, 5.908], [-3.776, -0.728, 5.91], [-6.291, -0.729, 5.91], [-3.774, 3.631, 5.909], [-1.257, 3.634, 5.908], [-2.514, 5.814, 5.91], [-5.034, 0.002, 6.42], [-1.255, 2.182, 6.42], [-7.549, 4.359, 6.421], [-6.293, 2.18, 6.423], [-2.517, -0.001, 6.42], [-2.516, 4.361, 6.421], [-5.033, 4.359, 6.422], [-3.772, 2.177, 6.421], [-2.512, -0.002, 7.967], [0.004, -0.002, 7.969], [-5.029, 4.362, 7.969], [-5.03, -0.002, 7.969], [-6.289, 2.181, 7.97], [-2.512, 4.362, 7.969], [-1.255, 2.178, 7.969], [-3.772, 2.179, 7.97], [-3.77, 5.088, 8.454], [-6.29, 0.726, 8.452], [-5.03, 2.908, 8.457], [-1.254, 5.087, 8.458], [-1.255, 0.724, 8.457], [-3.771, 0.724, 8.454], [-5.032, -1.455, 8.458], [-2.514, 2.908, 8.457], [-3.772, 5.088, 9.554], [-6.289, 0.726, 9.552], [-1.255, 0.726, 9.558], [-5.031, 2.904, 9.557], [-5.031, -1.456, 9.56], [-3.77, 0.722, 9.556], [-1.253, 5.088, 9.56], [-2.514, 2.908, 9.559], [-4.042, 4.766, 12.412], [-0.832, 1.564, 12.399], [-5.455, 1.938, 12.494], [-2.08, 3.914, 13.626], [-6.698, 4.609, 13.609], [-3.503, 0.86, 13.422], [-1.567, -0.272, 14.729], [-4.542, 3.372, 14.746], [-6.215, 0.481, 14.758], [-6.936, 2.829, 15.651], [-2.334, 2.096, 15.604], [-4.003, -0.796, 15.597], [-6.476, -1.311, 16.687], [-3.123, 4.499, 16.684], [-4.785, 1.585, 16.675], [-5.544, 3.964, 17.742], [-0.931, 3.235, 17.748], [-2.604, 0.327, 17.739], [-3.348, 2.695, 18.748], [-5.027, -0.214, 18.746], [-1.675, 5.604, 18.757], [-1.241, 1.478, 19.767], [-4.179, 5.112, 19.767], [-5.853, 2.202, 19.758], [-6.595, 4.572, 20.773], [-1.983, 3.841, 20.778], [-3.664, 0.938, 20.78], [-4.403, 3.309, 21.83], [-6.086, 0.394, 21.828], [-1.486, -0.319, 21.844]]}}], "notes_on_the_results": {"notes": ["at hole barriers under 0.59 eV the Fermi level is inside r²SCAN's own valence band, whose holes may hold the barrier up"]}, "run_times": ["structure search with the learned potential PET-MAD, 2 runs (218 atoms): 896 to 1,079 s each on 16 vCPUs (Intel Xeon).", "r²SCAN relaxation in our DFT code, 2 runs (218 atoms): 504 to 715 s each on 16 vCPUs (Intel Xeon).", "r²SCAN single point in our DFT code, 2 runs (218 atoms): 711 to 753 s each on 16 vCPUs (Intel Xeon)."]}